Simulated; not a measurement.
{"formula": "Sr4CoFeO8", "space_group": "Cmmm", "property": "magnetic ordering temperature, exchange couplings and magnons", "method": {"name": "r²SCAN+U (U = 2.3 eV on Co and 2.5 eV on Fe) fit to collinear orders' energies, with a classical Monte Carlo", "program": "The DFT code and UppASD 6.0.2", "known_error": "On oxides and fluorides with a U it was mostly too low, and came within a quarter of the measured ordering temperature for 7 of 9 in our first test but only 1 of 11 in a second, where it gave 0.1 to 2 times the measured one, and it was far too high for a ferromagnetic iodide."}, "notes": ["These values belong to the calculated collinear order, which may well not be the real one, and another order would have others.", "The couplings are from the energies of collinear orders, with the relaxed crystal held. 19 runs were made, in cells of up to 28 atoms. The k-meshes have 60 to 120 points.", "The Curie–Weiss temperature is much rougher than an ordering temperature, and can have the wrong sign where couplings compete.", "A coupling's neighbours are the number of such pairs that an atom of its first site has, on average.", "With a U the couplings and magnons may still be too strong. Classical spins order too low, which can hide that in the temperature.", "The remaining notes are on the crystal's structure and ground state.", "In our tests on oxides, the gap in r²SCAN with a U missed measured ones by 0.5 eV on average, and was about as often too wide as too narrow.", "r²SCAN+U can choose the wrong magnetic order, or give one to a crystal that really has none."], "caution": "Some of these results are doubtful; see the notes after them.", "values": {"curie_temperature_K": 40, "mean_field_temperature_K": 739, "curie_weiss_temperature_K": 648, "model_keeps_the_order": true, "magnon_bandwidth_meV": null, "mean_spins_with_what_they_induce_μB": {"Co": 3.9, "Fe": 3.1}, "chief_couplings": [{"pair": "Co–Fe", "distance_Å": 3.87, "neighbours": 4, "J_meV": 65.5}, {"pair": "Co–Co", "distance_Å": 7.74, "neighbours": 4, "J_meV": -32.2}, {"pair": "Fe–Fe", "distance_Å": 7.74, "neighbours": 4, "J_meV": -5.9}]}, "structure": {"cell": {"a": 5.471, "b": 12.305, "c": 5.47}, "sites": [["Sr", "4i", 0, 0.3587, 0], ["Sr", "4j", 0, 0.1412, 0.5], ["Co", "2a", 0, 0, 0], ["Fe", "2c", 0.5, 0, 0.5], ["O", "4i", 0, 0.1548, 0], ["O", "4j", 0, 0.343, 0.5], ["O", "8o", 0.2583, 0, 0.2583]], "relaxed_in": "r²SCAN+U (U = 2.3 eV on Co and 2.5 eV on Fe)", "starting_structure": "a guess, made by putting other elements into another crystal's structure, and relaxing or resizing it with learned potentials"}, "ground_state": {"method": "r²SCAN+U", "program": "dft", "energy_above_hull_meV_per_atom": 0, "magnetic_order": "ferromagnetic", "kind_of_order_is_decided_in_this_method": false}, "notes_on_the_results": {"notes": ["They are fitted to E = −Σ J e·e over pairs of unit vectors, so a positive J favours parallel spins. There are 10 couplings, out to 7.7 Å, which take in those of longer bonds. Of the couplings, 7 are too small to tell from none, and taken as none. The fit misses the energies by 6.5 meV per spin, where those energies span 270 meV per spin. So large a misfit could hide weak couplings that matter, so the results are rough.", "All of one atom's couplings add up to: Co +133, Fe +238 meV.", "Cooled in UppASD, the model ends in a spiral or canted state, 1.5 meV per spin below this order. That gain is only 1.6% of the cooled state's energy. In that state the Co–Fe pairs at 3.87 Å that are parallel in this order have a mean cosine of +0.84, and the Co–Co pairs at 7.74 Å that are parallel in this order have a mean cosine of +0.42. That is so near to this order that it counts as the same.", "In one direction its order has next to no stiffness, since its layers or chains are hardly coupled or since couplings cancel, and a lone layer or chain of such spins never quite orders. So the Monte Carlo's figure is only an estimate: the temperature at which the order spreads across the finite sample that was simulated, or across one of its layers. Whether and where the real crystal orders would depend on its anisotropy and on quantum fluctuations, which are left out.", "Since this order isn't stable in the model, it has no magnons.", "With the same couplings, quantum spins that all had one S would have mean-field and Curie–Weiss temperatures (S + 1)/S times as large as these classical ones. But the model's moments differ in size, and if the real spins do too, no such factor holds.", "The remaining notes are on the crystal's structure and ground state.", "The magnetic order is undecided, since the lowest states are too close to rank with confidence.", "The gap depends on the order: in r²SCAN+U and on the same k-points, another state, with opposed spins and no net moment, has a gap that is 0.31 eV wider."]}, "run_times": {"this_property": ["r²SCAN+U single point, 17 runs (28 atoms, spin-polarised): from 12 s (60 k-points) to 31 s (72 k-points) on 16 vCPUs (AMD EPYC), summing to 5.4 min.", "r²SCAN+U single point, 2 runs (14 atoms, 120 k-points, spin-polarised): 20 to 24 s each on 4 vCPUs (AMD EPYC).", "UppASD, classical Heisenberg Monte Carlo temperature scan with the model's ground state (2 spins and 8 couplings per cell, supercells of some thousands of spins): 42 s on 16 vCPUs (AMD EPYC).", "Together these used 1.7 vCPU-hours."]}}